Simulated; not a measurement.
{"formula": "CsMnBr3", "space_group": "P6_3/mmc", "property": "the elastic constants, and the bulk, shear and Young's moduli", "method": {"name": "small strains, starting from the crystal as relaxed in BLYP", "program": "our DFT code", "run_in": "BLYP", "as_run": ["Our DFT code strained the relaxed crystal, in BLYP."], "by_quantity": ["elastic constant C₁₁, elastic constant C₁₂, elastic constant C₁₃, elastic constant C₃₃, elastic constant C₄₄, elastic constant C₆₆: BLYP; from a calculation that gave no moduli"], "in_general": "The cell is strained slightly along each independent direction, its atoms are relaxed, and the elastic constants are read from the stresses, in the ground state's own method and magnetic order. The moduli are Hill's means for a dense polycrystal at 0 K. They say how a perfect crystal gives at first, and nothing of when it yields or breaks. Our DFT code, VASP or ABINIT gives the forces and stresses, and our own scripts fit the constants to them. Outside our DFT code they also relax the atoms, and they correct VASP's stress for its cutoff."}, "notes": ["Our DFT code strained the relaxed crystal, in BLYP."], "caution": "Some of these results are doubtful; see the notes after them.", "values": {"bulk_modulus_in_GPa": null, "shear_modulus_in_GPa": null, "Young's_modulus_in_GPa": null}, "structure": {"cell": {"a": 8.078, "c": 6.719}, "sites": [["Cs", "2c", "1/3", "2/3", 0.25], ["Mn", "2a", 0, 0, 0], ["Br", "6h", 0.8451, 0.6902, 0.25]], "relaxed_in": "BLYP", "starting_structure": "a measured one from the Crystallography Open Database"}, "notes_on_the_results": {"notes": ["Elastic constants in GPa (atoms relaxed under strains of about 1%, x along a and y in the plane of a and b, averaged over magnetic domains): C₁₁ = 14.8, C₁₂ = 5.8, C₁₃ = 3.3, C₃₃ = 28.8, C₄₄ = 0.2.", "Hill's mean would give a bulk modulus of 9.0 GPa and a shear modulus of 2.2 GPa. Those may be far off, and don't count as results, since the strain ε₄ costs too little to tell whether the crystal is mechanically stable."]}, "run_times": {"this_calculation": ["Our DFT code, BLYP relaxation in a fixed cell for the elastic constants, 7 runs (20 atoms, 36 k-points, spin-polarised): from 7 s (1 step) to 69 s (5 steps) on 16 vCPUs, summing to 4.7 min."]}}